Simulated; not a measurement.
{"formula": "MgCdMnTe3", "space_group": "P3m1", "property": "band gap", "method": {"name": "HSE06, without phonons or spin–orbit coupling, but for the values that name the coupling", "program": "dft", "known_error": "In our tests on eight chalcogenides of divalent manganese, HSE06 missed the measured gap by 0.3 eV on average, and was about 1 eV too narrow in the one oxide."}, "notes": ["Whether the gap is direct is judged in the zone of the magnetic cell, which is twice as large as the crystal's primitive cell and folds its bands.", "That is with the moments along c, and is only an estimate, since a magnet's band edges may be other states in the two methods.", "The remaining notes are on the crystal's structure and ground state.", "A non-collinear magnetic order, of which none was calculated, may be lower.", "r²SCAN+rVV10 can choose the wrong magnetic order, or give one to a crystal that really has none."], "caution": "The crystal's structure or ground state is in some doubt; see the notes after the results.", "structure": {"cell": {"a": 4.539, "c": 11.095}, "sites": [["Mg", "1a", 0, 0, 0], ["Cd", "1b", "1/3", "2/3", 0.342], ["Mn", "1c", "2/3", "1/3", 0.6702], ["Te", "1a", 0, 0, 0.251], ["Te", "1b", "1/3", "2/3", 0.5963], ["Te", "1c", "2/3", "1/3", 0.9163]], "relaxed_in": "r²SCAN+rVV10", "starting_structure": "a calculated one, made by putting other elements into a structure from the Materials Project or the Crystallography Open Database and relaxing it with the learned potential PET-OMat"}, "values": {"band_gap_eV": 2.48, "gap_type": "direct", "least_direct_gap_eV": 2.48, "band_gap_with_spin_orbit_eV": 2.3}, "ground_state": {"method": "r²SCAN+rVV10", "program": "dft", "energy_above_hull_meV_per_atom": 17, "band_gap_eV": 2.05, "band_gap_with_spin_orbit_eV": 1.87, "magnetic_order": "antiferromagnetic"}, "notes_on_the_results": {"notes": ["The gap with spin–orbit coupling is HSE06's, less the 0.18 eV that the coupling takes from the gap in r²SCAN+rVV10 on this structure.", "The remaining notes are on the crystal's structure and ground state.", "In its magnetic order, a distortion strains the crystal by up to 0.2%, which is averaged out in the structure that is given."]}, "run_times": {"this_property": ["HSE06 single point with band energies (12 atoms, 30 k-points, bands at 8 k-points, spin-polarised): 4.1 min on 16 vCPUs (Intel Xeon).", "PBEsol+U single point (12 atoms, 8 k-points, spin-polarised): 8 s on 4 vCPUs (AMD EPYC).", "HSE06 single point (12 atoms, 30 k-points, spin-polarised): 30 s on 16 vCPUs (AMD EPYC).", "Together these used 74 vCPU-minutes."]}}